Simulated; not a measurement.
{"formula": "Cs2KRuO4", "space_group": "I-4", "property": "magnetic ground state among collinear orders", "method": {"name": "r²SCAN", "program": "dft", "known_error": "On insulators without a U in our tests, it told rightly whether a magnet has a net moment or is an antiferromagnet in 124 of 135, missed measured ordered moments by 0.4 μB on average, and gave an order to 9 of 22 that really have none. Its competing phases and elements may have used any of our builds. Put on one zero, their energies agreed within 0.13 meV per atom in nine of ten, but about one magnetic run in fifty ended in another state."}, "notes": ["The moments are spins alone, and a site's is that within a sphere whose radius is about 0.4 of its atom's shortest bond. That holds only a third to three quarters of a 4d or 5d ion's spin."], "caution": "Some of these results are doubtful; see the notes after them.", "structure": {"cell": {"a": 6.778, "c": 7.73}, "sites": [["Cs", "2a", 0, 0, 0], ["Cs", "2c", 0, 0.5, 0.25], ["K", "2b", 0, 0, 0.5], ["Ru", "2d", 0, 0.5, 0.75], ["O", "8g", 0.1498, 0.3098, 0.6469]], "relaxed_in": "r²SCAN", "starting_structure": "a calculated one from the Alexandria database"}, "values": {"magnetic_order": "antiferromagnetic", "kind_of_order_is_decided_in_this_method": true, "net_moment_μB_per_formula_unit": 0.0, "site_moments_μB": {"Ru": [0.47, -0.47], "O": [0.07, -0.07]}, "list_of_orders": [{"order": "the ground state's order (spins opposed in half of the Ru–Ru pairs at 6.16 Å and all at 6.78 Å)", "energy_meV_per_magnetic_atom": -1.1}, {"order": "spins opposed in half of the Ru–Ru pairs at 6.16 Å and half at 6.78 Å", "energy_meV_per_magnetic_atom": -0.7}, {"order": "spins opposed in all of the Ru–Ru pairs at 6.16 Å and none at 6.78 Å", "energy_meV_per_magnetic_atom": -0.2}, {"order": "parallel spins", "energy_meV_per_magnetic_atom": 0}]}, "ground_state": {"method": "r²SCAN", "program": "dft", "energy_above_hull_meV_per_atom": 37}, "notes_on_the_results": {"notes": ["By their coarse meshes of k-points, the list's energies can be several meV off.", "Spins are opposed in half of the Ru–Ru pairs at 6.16 Å and in all at 6.78 Å. The spins form alternating (110) layers, 4.8 Å apart. With its spins parallel, the net moment is 1.00 μB per formula unit, which counts the spin outside the spheres too.", "This is the lowest state found from five collinear starts. The list's distances and energies, per Ru, are from rougher runs with fewer k-points, on the structure relaxed from parallel spins. With the full k-points, and relaxed only where that promised a gain, this state lies 1.1 meV per Ru below parallel spins. Relaxing this order promised next to no gain, so its structure is the one to which the parallel start relaxed. The list leaves out the state without moments, which lies at +288.", "Without a U, the gap in r²SCAN of a compound with moments on an open d shell can be several times too narrow.", "The ground state leaves out spin–orbit coupling, which is strong on Ru, and can change or remove the moments, and with them the order and any gap."]}}